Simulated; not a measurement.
{"formula": "Cs3K2AuBi2", "space_group": "R-3m", "property": "effective masses", "method": {"name": "r²SCAN+rVV10 without spin–orbit coupling or phonons, as the bare bands' conductivity masses, averaged over each edge's carriers at 300 K", "program": "The DFT code and BoltzTraP2 26.3.1", "known_error": "Without spin–orbit coupling, masses in compounds of Tl, Pb, Bi, Po or At can be far off, and in our tests on two lead chalcogenides were about four times the measured ones or more."}, "notes": ["A carrier's mass is the harmonic mean over directions.", "The distance to the next band is the least at one k-point, among the states within 0.1 eV of the edge.", "Spin–orbit coupling on its heavy atoms can change the masses markedly.", "Spin–orbit coupling splits a degenerate valence top, and can make the holes' density-of-states mass lighter.", "Coordinates of k are in the reciprocal axes of the conventional cell.", "The remaining notes are on the crystal's structure and ground state.", "Without spin–orbit coupling, the gap in r²SCAN+rVV10 of a compound of Pb, Bi or Po can be far wider than the real one, as it is in PbTe and Bi₂Te₃.", "With spin–orbit coupling a gap in r²SCAN+rVV10 is usually too narrow, so it needn't be nearer the real one than the gap without."], "structure": {"cell": {"a": 6.249, "c": 29.63}, "sites": [["Cs", "3a", 0, 0, 0], ["Cs", "6c", 0, 0, 0.1391], ["K", "6c", 0, 0, 0.2846], ["Au", "3b", 0, 0, 0.5], ["Bi", "6c", 0, 0, 0.4072]], "relaxed_in": "r²SCAN+rVV10", "starting_structure": "a guess, made by putting other elements into another crystal's structure, and relaxing or resizing it with learned potentials"}, "values": {"electron_mass_mₑ": 0.19, "electron_masses_by_direction_mₑ": {"in the ab plane": 0.23, "along c": 0.15}, "electron_density_of_states_mass_mₑ": 0.19, "effective_density_of_conduction_states_at_300_K_per_cm3": 2.1e+18, "conduction_bottom_at": "Γ", "distance_to_the_next_conduction_band_eV": 0.85, "hole_mass_mₑ": 1.3, "hole_masses_by_direction_mₑ": {"in the ab plane": 1.9, "along c": 0.75}, "hole_density_of_states_mass_mₑ": 3.2, "effective_density_of_valence_states_at_300_K_per_cm3": 1.4e+20, "valence_top_at": "zone-boundary point k = (0, 0, 1.5)", "distance_to_the_next_valence_band_eV": 0.0}, "ground_state": {"method": "r²SCAN+rVV10", "program": "dft", "energy_above_hull_meV_per_atom": 0, "magnetic_order": "none"}, "notes_on_the_results": {"notes": ["Two bands meet at the valence top, to within 5 meV."]}, "run_times": {"this_property": ["r²SCAN+rVV10 single point with band energies (8 atoms, 32 k-points, bands at 28 k-points): 8 s on 4 vCPUs (AMD EPYC).", "r²SCAN+rVV10 single point with band energies, 5 runs (8 atoms, 32 k-points): from 5 s (bands at 55 k-points) to 22 s (bands at 320 k-points) on 16 vCPUs, summing to 73 s.", "BoltzTraP2, band interpolation and Boltzmann transport (8 atoms, 4 bands, 458 irreducible k-points): 16 s on 4 vCPUs (AMD EPYC).", "Together these used 21 vCPU-minutes."]}}